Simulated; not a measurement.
{"formula": "Zr3Ti", "space_group": "P6_3/mmc", "property": "optical response and colour of a metal", "method": {"name": "r²SCAN", "program": "dft", "known_error": "In our tests on 21 metals, its reflectance near 633 nm missed the measured one by 4 percentage points in the median, but by 19 to 28 in copper, TiN and AuAl₂, and in an earlier test by 38 in VN."}, "notes": ["The spectrum is that of independent particles, without local fields or spin–orbit coupling. The free electrons' damping isn't calculated, but taken as 0.1 eV. The transitions between bands are smeared by 0.1 eV, and their lifetimes, which would smooth peaks and dips, are left out.", "A reflectance is a flat surface's at normal incidence, and the colour is that of its mirror reflection in daylight. They and ε are means over polarisations. The film is free-standing and has that mean ε, and the sunlight is AM1.5G. The sphere is far smaller than the wavelength, and a value for a range is a mean over photon energy.", "The lowest plasmon is taken as the first energy at which ε₁ rises through zero with an ε₂ under 2, or under 5 if that zero is sharp. The strongest peak of energy loss can lie far higher. Over 8 eV ε₁ often grazes zero, so the plasmon can be many eV wide, and another zero could have counted. Its energy hasn't been tested against measurement."], "structure": {"cell": {"a": 6.351, "c": 5.024}, "sites": [["Zr", "6h", 0.8295, 0.659, 0.25], ["Ti", "2c", "1/3", "2/3", 0.25]], "relaxed_in": "r²SCAN", "starting_structure": "a calculated one from the Open Quantum Materials Database"}, "values": {"unscreened_plasma_energy_of_free_electrons_eV": 3.74, "polarisation_of_plasmon_and_onset": "none, as they are those of the mean ε", "lowest_plasmon_eV": 9.54, "interband_onset_eV": null, "reflectance_percent": {"450 nm": 61, "550 nm": 65, "633 nm": 62, "650 nm": 62}, "permittivity_at_633_nm": {"ε1": -2.3, "ε2": 31}, "interband_ε2": {"0.5 eV": 49, "0.75 eV": 56, "1 eV": 50, "1.25 eV": 40, "1.5 eV": 31, "2 eV": 30, "3 eV": 15, "5 eV": 8.1}, "plasmonic_quality_−ε1/ε2_at_633_nm": 0.07, "colour_CIELAB": {"L*": 84, "a*": -2, "b*": 3, "C*": 3}, "sunlight_absorbed_by_an_opaque_piece_percent": 37, "daylight_through_a_10_nm_film_percent": 15, "width_of_hyperbolic_range_eV": 0.0, "absorption_of_a_small_sphere_in_water_um2_per_um3": {"400 to 700 nm": 12, "700 to 1350 nm": 3.8}, "mean_interband_ε2_from_800_to_2500_nm": 46}, "ground_state": {"method": "r²SCAN", "program": "dft", "energy_above_hull_meV_per_atom": 43, "magnetic_order": "none"}, "notes_on_the_results": {"notes": ["The free electrons' plasma energy is 3.74 eV (3.7 across c and 3.8 along c). The mean ε₁ first rises through zero at 0.50 eV, but with an ε₂ of 60 that is too damped to count as a plasmon. The lowest zero that is sharp, or has little loss, is the plasmon at 9.54 eV.", "Up to 8 eV, the mean ε₂ of the transitions between bands has local peaks of 60 at 0.8 eV and 3.3 at 7.4 eV. It is already over 1 at 0.3 eV, the lowest energy that is looked at, so no onset is given. A clear window, in which it stays under 1 just above the plasmon, is looked for only where the plasmon lies under 5 eV.", "At 633 nm, by axis, ε is 4.4 + 29i across c and −16 + 35i along c. Depending on the polarisation, it reflects 57% across c and 71% along c, a contrast of 14 points.", "The absorption of a small sphere of it in water has no strong, clear peak between 0.5 and 5 eV, but rises to 60 μm² per μm³ by 5 eV. The sphere's plasmon needs ε₁ near −3.5 and a small ε₂.", "From 0.79 eV to 2.16 eV, ε₁ is negative for one polarisation and positive for another, and that is the widest of several such stretches. But to count as hyperbolic it has to be larger in size than ε₂ in both, and no such range is 0.05 eV wide. Within that stretch it comes nearest at 0.94 eV, where ε is 14 + 46i across c and −24 + 74i along c."]}, "run_times": {"this_property": ["r²SCAN single point with independent-particle optics (8 atoms, 441 k-points, 140 bands, k·p interpolation between the k-points): 64 s on 4 vCPUs (AMD EPYC)."]}}